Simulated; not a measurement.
{"formula": "BaFe4InO7", "space_group": "P2_1", "property": "refractive index and optical absorption", "method": {"name": "r²SCAN+U by independent particles, moved to HSE06's gap, without excitons, local fields, phonons or spin–orbit coupling", "program": "dft", "known_error": "We have no test on magnets, and in our tests on 54 other crystals with direct gaps over 1.2 eV, it missed the refractive index measured below the gap by 3% on average."}, "notes": ["Those differ slightly, which adds to the error of any difference between the runs, and can by itself fail a check.", "In a magnet one shift for all transitions is crude, and those within an ion's own shell, which colour many such crystals, are missing.", "Spin–orbit coupling, which is left out, may change the gap and this spectrum.", "The onsets share the error of HSE06's gap. In our tests on 44 magnetic insulators of 3d metals, HSE06 missed the measured gap, mostly an edge of absorption, by 0.7 eV on average, and was usually too wide.", "The remaining notes are on the crystal's structure and ground state.", "In our tests on oxides, the gap in r²SCAN with a U missed measured ones by 0.5 eV on average, and was about as often too wide as too narrow.", "r²SCAN+U can choose the wrong magnetic order, or give one to a crystal that really has none.", "With a U, an order of the d orbitals can distort a crystal far more than it really does."], "caution": "The crystal's structure or ground state is in some doubt; see the notes after the results.", "values": {"refractive_index_at_long_wavelengths": 2.13, "electronic_permittivity": 4.52, "refractive_index_at_589_nm": 2.38, "refractive_index_at_589_nm_by_polarisation": {"at 40° from a": 2.27, "at 40° from c": 2.36, "along b": 2.5}, "birefringence_at_long_wavelengths": 0.049, "birefringence_at_589_nm": 0.237, "abbe_number": null, "onset_of_direct_absorption_at_1_per_μm_eV": 2.16, "onset_above_band_gap_eV": 0.6, "onset_of_direct_absorption_at_10_per_μm_eV": 2.43, "direct_absorption_at_589_nm_per_μm": 0.59, "efficiency_of_an_ideal_solar_cell_0.5_μm_thick_by_direct_absorption_percent": 15.3}, "structure": {"cell": {"a": 6.211, "b": 8.991, "c": 6.247, "beta": 90.75}, "sites": [["Ba", "2a", 0.2363, 0, 0.271], ["Fe", "2a", 0.0023, 0.8733, 0.758], ["Fe", "2a", 0.2441, 0.6266, 0.9932], ["Fe", "2a", 0.2646, 0.6269, 0.5052], ["Fe", "2a", 0.4774, 0.8704, 0.7836], ["In", "2a", 0.2495, 0.2472, 0.7424], ["O", "2a", 0.0285, 0.7572, 0.4761], ["O", "2a", 0.0565, 0.2245, 0.0253], ["O", "2a", 0.2264, 0.4961, 0.7418], ["O", "2a", 0.2456, 0.0065, 0.7157], ["O", "2a", 0.2622, 0.5044, 0.2616], ["O", "2a", 0.4615, 0.7773, 0.0614], ["O", "2a", 0.4673, 0.2286, 0.466]], "relaxed_in": "r²SCAN+U (U = 2.5 eV on Fe)", "starting_structure": "a calculated one from the Materials Cloud three-dimensional crystals database, as copied in the data set Massive Atomic Diversity"}, "ground_state": {"method": "r²SCAN+U", "program": "dft", "energy_above_hull_meV_per_atom": 41, "magnetic_order": "ferrimagnetic"}, "notes_on_the_results": {"notes": ["Every transition is moved up by 0.50 eV, which makes the least direct gap 1.60 eV, as in HSE06. The band gap in HSE06 is 1.56 eV, and without a phonon or the flip of a spin nothing is absorbed between the two.", "The transition across r²SCAN+U's least direct gap, at Γ, is forbidden or nearly so: its Kane energy 2|p|²/m is under 0.01 eV. The first transition at that point whose mean Kane energy is 1 eV or more lies 1.41 eV higher.", "Direct absorption that is under 1 per μm, but can still matter in a thick piece, begins at the least direct gap of 1.60 eV.", "The polarisations' onsets lie close together: their spread, from where one reaches 1 per μm to where all do, is 0.07 eV.", "Up to 9 eV, the mean ε₂, smoothed, has peaks of 1.7 at 2.5 eV and 3.9 at 6.8 eV.", "Light of 589 nm lies above the direct gap, so the index there is the real part of a complex one, which we haven't tested and which can change fast with the wavelength. The mean index doesn't rise from 656 nm to 486, where it is 2.28 and 2.11, so it has no Abbe number.", "Sunlight (AM1.5G) offers 27.0 mA/cm² above the band gap of 1.56 eV, of which a film 500 nm thick on a mirror, with no reflection at its front, absorbs 13.4. With only the radiative loss of a perfect absorber with that gap, a film's efficiency would be 15.3%.", "The remaining notes are on the crystal's structure and ground state.", "The crystal's relaxation began in space group F-43m with 13 atoms in the primitive cell, and didn't keep that symmetry.", "The lowest calculated mixture of competing phases rests on the fitted energy of Fe, with which that metal's compounds are usually off by 0.1 eV for each of its atoms, and seldom by over 0.3. Alloys and other metal-rich compounds of Fe are left out in r²SCAN+U, and one of them might lower the mixture."]}, "run_times": {"this_property": ["HSE06 single point with band energies (26 atoms, 24 k-points, bands at 5 k-points, spin-polarised): 3.4 min on 16 vCPUs (AMD EPYC).", "PBEsol+U single point, 2 runs (26 atoms, 8 k-points, spin-polarised): 22 to 26 s each on 4 vCPUs (AMD EPYC).", "PBEsol+U search for the lowest filling of the orbitals (26 atoms, 8 k-points, spin-polarised, light settings): 4.1 min on 4 vCPUs (AMD EPYC).", "HSE06 single point with band energies (26 atoms, 24 k-points, bands at 5 k-points, spin-polarised): 16 min on 16 vCPUs (AMD EPYC).", "r²SCAN+U single point with independent-particle optics, 2 runs (26 atoms, 108 k-points, spin-polarised): 2.8 min (1 k-point for the optics, 84 empty bands) and 24 min (126 empty bands) on 16 vCPUs (AMD EPYC).", "Together these used 12 vCPU-hours."]}}